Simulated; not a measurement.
{"formula": "Ca2Pt4AgGe3", "space_group": "P-4m2", "property": "optical response and colour of a metal", "method": {"name": "r²SCAN", "program": "dft", "known_error": "In our tests on 21 metals, its reflectance near 633 nm missed the measured one by 4 percentage points in the median, but by 19 to 28 in copper, TiN and AuAl₂, and in an earlier test by 38 in VN."}, "notes": ["The spectrum is that of independent particles, without local fields or spin–orbit coupling. The free electrons' damping isn't calculated, but taken as 0.1 eV. The transitions between bands are smeared by 0.1 eV, and their lifetimes, which would smooth peaks and dips, are left out.", "A reflectance is a flat surface's at normal incidence, and the colour is that of its mirror reflection in daylight. They and ε are means over polarisations. The film is free-standing and has that mean ε, and the sunlight is AM1.5G. The sphere is far smaller than the wavelength, and a value for a range is a mean over photon energy.", "The lowest plasmon is taken as the first energy at which ε₁ rises through zero with an ε₂ under 2, or under 5 if that zero is sharp. The strongest peak of energy loss can lie far higher. Over 8 eV ε₁ often grazes zero, so the plasmon can be many eV wide, and another zero could have counted. Its energy hasn't been tested against measurement."], "structure": {"cell": {"a": 4.2, "c": 10.789}, "sites": [["Ca", "2g", 0, 0.5, 0.2519], ["Pt", "1a", 0, 0, 0], ["Pt", "1b", 0.5, 0.5, 0], ["Pt", "2g", 0, 0.5, 0.6501], ["Ag", "1c", 0.5, 0.5, 0.5], ["Ge", "1d", 0, 0, 0.5], ["Ge", "2g", 0, 0.5, 0.8714]], "relaxed_in": "r²SCAN", "starting_structure": "a calculated one from the Alexandria database"}, "values": {"unscreened_plasma_energy_of_free_electrons_eV": 4.54, "least_unscreened_plasma_energy_over_polarisations_eV": 3.74, "polarisation_of_plasmon_and_onset": "across c", "lowest_plasmon_eV": 13.92, "interband_onset_eV": null, "reflectance_percent": {"450 nm": 42, "550 nm": 58, "633 nm": 59, "650 nm": 60}, "permittivity_at_633_nm": {"ε1": -6.6, "ε2": 13}, "interband_ε2": {"0.5 eV": 68, "0.75 eV": 44, "1 eV": 24, "1.25 eV": 23, "1.5 eV": 22, "2 eV": 13, "3 eV": 8.6, "5 eV": 5.8}, "plasmonic_quality_−ε1/ε2_at_633_nm": 0.51, "colour_CIELAB": {"L*": 80, "a*": -1, "b*": 15, "C*": 15}, "sunlight_absorbed_by_an_opaque_piece_percent": 39, "daylight_through_a_10_nm_film_percent": 38, "width_of_hyperbolic_range_eV": 0.0, "absorption_of_a_small_sphere_in_water_um2_per_um3": {"400 to 700 nm": 25, "700 to 1350 nm": 6.3}, "mean_interband_ε2_from_800_to_2500_nm": 33}, "ground_state": {"method": "r²SCAN", "program": "dft", "energy_above_hull_meV_per_atom": 52, "magnetic_order": "none"}, "notes_on_the_results": {"notes": ["The free electrons' plasma energy is 4.54 eV (4.9 across c and 3.7 along c). The plasmon is given for light polarised across c, where the crystal conducts best. That polarisation's ε₁ first rises through zero at 2.54 eV, but with an ε₂ of 8.2 that is too damped to count as a plasmon. The lowest zero that is sharp, or has little loss, is the plasmon at 13.92 eV.", "For light polarised across c, the ε₂ of the transitions between bands is already over 1 at 0.3 eV, the lowest energy that is looked at, so no onset is given. A clear window, in which it stays under 1 just above the plasmon, is looked for only where the plasmon lies under 5 eV.", "At 633 nm, by axis, ε is −3.3 + 13i across c and −13 + 12i along c. Depending on the polarisation, it reflects 53% across c and 72% along c, a contrast of 19 points.", "The absorption of a small sphere of it in water has no strong, clear peak between 0.5 and 5 eV, but rises to 63 μm² per μm³ by 5 eV. The sphere's plasmon needs ε₁ near −3.5 and a small ε₂.", "From 5.39 eV to 7.02 eV, ε₁ is negative for one polarisation and positive for another, and that is the widest of several such stretches. But to count as hyperbolic it has to be larger in size than ε₂ in both, and no such range is 0.05 eV wide. Within that stretch it comes nearest at 5.80 eV, where ε is 1.0 + 5.5i across c and −1.3 + 6.7i along c."]}, "run_times": {"this_property": ["r²SCAN single point with independent-particle optics (10 atoms, 324 k-points, 162-point k-mesh for the optics, 167 bands, k·p interpolation between the k-points): 2.1 min on 4 vCPUs (AMD EPYC)."]}}